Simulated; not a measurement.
{"title": "First ligand exchange, on β-Si₃N₄(0001) with 6.0 NH₂ and 6.0 NH per nm²: InEt₃ binds at N–H and loses Et as C₂H₆", "sort": "first ligand exchange", "process": "Steps of this sort occur in a precursor's half-cycle of atomic layer deposition. These molecules and this surface are one of many combinations that were calculated for comparison, and need not be a working process.", "equation": "N–H* + InEt₃ → N–InEt₂* + C₂H₆", "notation": "A star marks what is bound to the surface. Et is ethyl.", "surface": "β-Si₃N₄(0001) with 6.0 NH₂ and 6.0 NH per nm²", "molecules": ["InEt₃, triethylindium", "C₂H₆, ethane"], "series": [{"series": "on several surfaces: InEt₃ binds at X–H and loses Et as C₂H₆", "what_changes": "the surface", "here": "β-Si₃N₄(0001) with 6.0 NH₂ and 6.0 NH per nm²"}, {"series": "on β-Si₃N₄(0001) with 6.0 NH₂ and 6.0 NH per nm²: MEt₃ binds at N–H and loses Et as C₂H₆", "what_changes": "the central atom M", "here": "In"}, {"series": "on β-Si₃N₄(0001) with 6.0 NH₂ and 6.0 NH per nm²: InL₃ binds at N–H and loses L as HL", "what_changes": "the ligand L", "here": "Et"}], "method": {"slab": "The slab was cut from the bulk crystal, with five atomic planes. Its lowest layers are held at the bulk's places, and their cut bonds are capped with H. Its top was annealed with the learned potential PET-MAD-S 1.6, and r²SCAN+rVV10 then chose among several forms. The cell has r²SCAN+rVV10's own lattice constants. The crystal's own narrow channels run straight through the slab, to its held back. For this record DFT relaxed all but the 60 held atoms of the slab's 159 (Si₄₅N₆₉H₄₅), in a periodic cell of 13.16 by 13.16 Å at 120° (1.50 nm²) that is 25 Å high. Any DFT that went into making the slab beforehand, as for its lattice constants, was done in our DFT code, another plane-wave PAW code.", "dft": "Plane-wave PAW DFT in VASP 6.6.1, with a cutoff of 500 eV, the Γ point alone, Gaussian smearing of 0.01 eV and a dipole correction. Each gas is one molecule in a box, at the same cutoff. The PAW datasets are VASP's C_GW_new, H_GW, In_d, N_GW_new and Si, whose projectors are applied in real space on slabs. Structures were converged on r²SCAN+rVV10's own forces, to 0.03 eV/Å unless a doubt says otherwise, by our optimiser, in which a learned potential only chooses the next point. Each energy is then a single point from a fresh start, with its total moment held at a whole number. Where a closed shell on a slab had orbitals that polarise easily, or a narrow gap, a start with opposed moments was tried too, and a triplet if that won, if the gap was narrow or, in r²SCAN+rVV10, if one atom had filled and empty levels close together. A molecule with a small gap was tried at other total moments. Other methods began from r²SCAN+rVV10's moments, and on a slab kept an open shell's total. The lowest state is given, and that search can miss a lower one. The values in HSE06-D3(BJ), rev-vdW-DF2 and RPBE are such single points on r²SCAN+rVV10's structures, and not those methods' own minima or saddles. RPBE has no dispersion term, so can put a state that dispersion binds, as it does a large adsorbed molecule, far too high. Short launches in RPBE start each run, seed its spins, and print the charges of r²SCAN+rVV10's orbitals, which they then hold still. Their energies and forces, of which VASP can warn, aren't used.", "search": "Paths were searched with the potential PET-MAD (PET-MAD-S 1.6, learned from r²SCAN without spin), with D3(BJ) added. From 18 choices of reacting atoms it relaxed 224 poses with the bonds half made, tried to climb from 32 of them to saddles, and drove the bonds from 20 other starts, and found 45 paths, repeats included. The choices were of these sorts: at an NH₂ bonded to one Si, with that group's own hydrogen; at an NH bonded to two Si, with that group's own hydrogen; at an NH₂ bonded to one Si, with the proton of a neighbour, an NH bonded to two Si; at an NH bonded to two Si, with the proton of a neighbour, an NH₂ bonded to one Si; at an NH bonded to two Si, with that group's own hydrogen, from a start that also touches an NH₂ bonded to one Si; at an NH₂ bonded to one Si, with that group's own hydrogen, from a start that also touches an NH bonded to two Si; at an NH₂ bonded to one Si, with that group's own hydrogen, from a start that also touches an NH₂ bonded to one Si. A second learned potential made 192 further searches for saddles and relaxed 200 poses of the adsorbed gas. The path that is given began as the second potential's proposal. 9 of the lowest paths were then tried in DFT. The record gives one that runs downhill from the gas if there is one, and otherwise the lowest, preferring those without side reactions. Each saddle has a negative curvature in DFT, and was followed down on both sides. A lower path, or another reaction altogether, may exist. Any barrier between the gas and the path's start wasn't searched for in DFT.", "clusters": "A value “on a cluster” is the slab's in HSE06-D3(BJ), plus the named method's less HSE06-D3(BJ)'s on C6H24InN3Si2, which is cut from each structure around the reacting atoms, with H on its 5 cut bonds. A gas is its own cluster. Those runs are PySCF's, all-electron and scalar-relativistic (X2C), with density fitting and no counterpoise correction. The functionals are in x2c-TZVPPall with added diffuse functions, and the VV10 and rVV10 terms are evaluated on densities that were converged without them. Whatever the cluster leaves out, such as most of a molecule's binding by dispersion, stays the hybrid's. As a test of the cut, the change from r²SCAN+rVV10 to HSE06-D3(BJ) in the barrier differs by 0.04 eV between cluster and slab, or 3% of that value. In six other cases, ωB97M-V's values on a cluster lay a mean 0.07 eV (6%) from its values on the whole slab in our DFT code, mostly binding more, and 0.19 eV (25%) for one adsorption.", "zero_point_terms": "They are harmonic, from the vibrations of 15 atoms at and around the reacting bonds, with all the others held. Each is for r²SCAN+rVV10's own states, and needn't suit a method whose value is between others. None is given for a value whose free molecule isn't wholly among those atoms. DFT's are from central differences of 0.03 Å, which soften the turning of an X–H, so that a free H₂'s or HF's reads up to about 200i cm⁻¹. "}, "known_errors": ["This sort of step missed our check against measurements. Against 4 measured apparent activation energies, of silanes with silica's OH and of water with Al–CH₃, with zero-point terms added, r²SCAN+rVV10 was off by 0.27 eV on average (31% of their mean size), and too low in 2. On the same structures the error was 0.26 eV (30%) in HSE06-D3(BJ), 0.28 eV (33%) in rev-vdW-DF2, 0.48 eV (56%) in RPBE. Of 5 differences over 0.3 eV between those cases, r²SCAN+rVV10 had the right sign in 3, and was off by 0.45 eV (55%) on average. One reference was measured in supercritical CO₂, and one is our slope through two measured rates. No barrier of a metal precursor, or on a nitride, was checked. As a rough test of energies, one molecule's ligand exchanges in r²SCAN+rVV10 released this share of a whole cycle's measured heat, which includes the film's condensation: 72% for Al₂O₃. These checks, and any counts of repeated searches, are from calculations in our DFT code, another code. On our DFT code's structures for 81 cases, VASP's barriers and energies differed from that code's by a mean 0.016 eV in r²SCAN+rVV10 (1.4% of their mean size), by 0.009 eV or less in HSE06-D3(BJ) and RPBE (under 1%), and by 0.031 eV in rev-vdW-DF2 (3%). In the 38 quickest of 64 cases that were repeated whole, r²SCAN+rVV10's values differed by a median 0.013 eV (1%). But three of those searches ended with another path or site, and had values up to fourfold, or 1.5 eV, apart.", "In 97 random steps of this kind, searched with one potential, a second search with twice the tries found a path more than 0.1 eV lower, or one with no barrier, in 16, where barriers averaged 0.9 eV. Three slower ones hadn't ended, and neither search can find a mechanism that wasn't among its routes.", "In our DFT code, a finer k-mesh moved barriers and reaction energies by under 0.01 eV on average (under 1%), and by 0.17 eV at most.", "Energies are electronic ones, extrapolated to no smearing, with no zero-point, thermal or entropy terms and no spin–orbit coupling. They hold for this slab and coverage, and the slab's size wasn't varied for this case."], "reacting_bonds": {"site_and_mechanism": "at an NH₂ bonded to one Si, with that group's own hydrogen, from a start that also touches an NH₂ bonded to one Si (as the search began, since a pair that it drew together doesn't meet on the path)", "bonds_to_form": ["H147–C162", "In160–N143"], "bonds_to_break": ["N143–H147", "In160–C162"], "pairs_that_the_search_drew_together": ["In160–N134"]}, "outcome": "One saddle was found on the path.", "values": [{"quantity": "barrier", "definition": "The energy of the saddle less that of the adsorbed complex. The path itself starts 0.07 eV above the latter, and no barrier between those two was calculated.", "eV": {"r²SCAN+rVV10": 1.32, "HSE06-D3(BJ)": 1.36, "rev-vdW-DF2": 1.23, "RPBE": 1.27, "ωB97M-V on a cluster": 1.51}, "agreement": "The slab's 3 methods with dispersion span 0.13 eV, or 10% of r²SCAN+rVV10's value.", "zero_point_term_to_add_eV": {"r²SCAN+rVV10": -0.15}}, {"quantity": "saddle's energy from the gas", "definition": "The energy of the saddle less that of the reactants apart. It's negative where the saddle lies below the gas's level.", "eV": {"r²SCAN+rVV10": 0.07, "HSE06-D3(BJ)": 0.04, "rev-vdW-DF2": 0.18, "RPBE": 1.48, "ωB97M-V on a cluster": 0.2}, "agreement": "The slab's 3 methods with dispersion agree on the sign, and span 0.14 eV. RPBE, without dispersion, has the same sign as r²SCAN+rVV10."}, {"quantity": "reverse barrier", "definition": "The energy of the saddle less that of the path's end.", "eV": {"r²SCAN+rVV10": 1.34, "HSE06-D3(BJ)": 1.39, "rev-vdW-DF2": 1.34, "RPBE": 1.64, "ωB97M-V on a cluster": 1.54}, "agreement": "The slab's 3 methods with dispersion span 0.05 eV, or 4% of r²SCAN+rVV10's value.", "zero_point_term_to_add_eV": {"r²SCAN+rVV10": -0.14}}, {"quantity": "largest rise", "definition": "Each method's own largest rise from one state to a later one, between the reactants and the products, among the states that it calculated. In r²SCAN+rVV10 it's from the adsorbed complex to the saddle.", "eV": {"r²SCAN+rVV10": 1.32, "HSE06-D3(BJ)": 1.36, "rev-vdW-DF2": 1.23, "RPBE": 1.48, "ωB97M-V on a cluster": 1.51}, "agreement": "The slab's 3 methods with dispersion span 0.13 eV, or 10% of r²SCAN+rVV10's value.", "zero_point_term_to_add_eV": {"r²SCAN+rVV10": -0.15}}, {"quantity": "adsorption energy", "definition": "The energy of the adsorbed complex less that of the reactants apart. It's negative where the gas binds, before it reacts. Only places near the reacting sites were searched.", "eV": {"r²SCAN+rVV10": -1.26, "HSE06-D3(BJ)": -1.32, "rev-vdW-DF2": -1.06, "RPBE": 0.21, "ωB97M-V on a cluster": -1.32}, "agreement": "The slab's 3 methods with dispersion agree on the sign, and span 0.26 eV, or 21% of r²SCAN+rVV10's value. RPBE, without dispersion, has the opposite sign to r²SCAN+rVV10."}, {"quantity": "reaction energy", "definition": "The energy of the products apart less that of the reactants apart. It's negative where the step releases energy. The surface after was relaxed from this path's end, and may not be in its lowest form.", "eV": {"r²SCAN+rVV10": -0.97, "HSE06-D3(BJ)": -1.05, "rev-vdW-DF2": -0.91, "RPBE": -0.36, "ωB97M-V on a cluster": -1.04}, "agreement": "The slab's 3 methods with dispersion agree on the sign, and span 0.14 eV, or 14% of r²SCAN+rVV10's value. RPBE, without dispersion, has the same sign as r²SCAN+rVV10."}, {"quantity": "reaction energy to the lowest product found", "definition": "The same equation's energy, to the lowest product of a separate search over sites and conformers, which a learned potential proposed and DFT relaxed. No path to that product was calculated. This case's series take this value. Its route or site, before it relaxed: at an NH bonded to two Si, with that group's own hydrogen, from a start that also touches an NH₂ bonded to one Si. In it N101 is bonded to Si89, Si65 and In160; N134 is bonded to H137, H140, Si86 and In160; In160 is bonded to N101, C162, C176, N134 and N153. It's the lower of the two in r²SCAN+rVV10, but in RPBE the product of the plain reaction energy lies lower.", "eV": {"r²SCAN+rVV10": -1.47, "HSE06-D3(BJ)": -1.49, "rev-vdW-DF2": -1.2, "RPBE": 0.0}, "agreement": "The slab's 3 methods with dispersion agree on the sign, and span 0.29 eV, or 20% of r²SCAN+rVV10's value."}, {"quantity": "reaction energy before anything leaves", "definition": "The energy of the path's end less that of the reactants apart.", "eV": {"r²SCAN+rVV10": -1.28, "HSE06-D3(BJ)": -1.35, "rev-vdW-DF2": -1.16, "RPBE": -0.17, "ωB97M-V on a cluster": -1.34}, "agreement": "The slab's 3 methods with dispersion agree on the sign, and span 0.19 eV, or 15% of r²SCAN+rVV10's value. RPBE, without dispersion, has the same sign as r²SCAN+rVV10."}, {"quantity": "desorption energy of what leaves", "definition": "The energy of the products apart less that of the path's end. It includes the surface's relaxation afterwards, and no barrier to it was searched for.", "eV": {"r²SCAN+rVV10": 0.31, "HSE06-D3(BJ)": 0.3, "rev-vdW-DF2": 0.25, "RPBE": -0.2, "ωB97M-V on a cluster": 0.31}, "agreement": "The slab's 3 methods with dispersion agree on the sign, and span 0.06 eV, or 19% of r²SCAN+rVV10's value. RPBE, without dispersion, has the opposite sign to r²SCAN+rVV10."}], "rate_constants": {"about": "log₁₀ of rates in s⁻¹ over one saddle at one site, by harmonic transition-state theory. Each takes its method's energies, and r²SCAN+rVV10's quantum vibrations of the atoms that the zero-point terms cover, with those under 50 cm⁻¹ raised to that. The spread is that of the methods with dispersion. It isn't the whole error, since tunnelling, other paths, anharmonic motion and the other atoms' entropy are left out. None is given where a barrier is too low for the theory, or from a molecule that the method binds by under 3kT. They haven't been checked against measurements, and aren't rates of growth or etching.", "tables": [{"of": "From the adsorbed complex over the saddle. The molecule can desorb instead, so this doesn't rank gases by how readily they react.", "rates": [{"celsius": 100, "log10_per_second": {"r²SCAN+rVV10": -3.2, "HSE06-D3(BJ)": -3.7, "rev-vdW-DF2": -2.0, "RPBE": null, "ωB97M-V on a cluster": -5.8}, "spread_in_decades": 3.8}, {"celsius": 200, "log10_per_second": {"r²SCAN+rVV10": 0.2, "HSE06-D3(BJ)": -0.2, "rev-vdW-DF2": 1.2, "RPBE": null, "ωB97M-V on a cluster": -1.8}, "spread_in_decades": 3.0}, {"celsius": 300, "log10_per_second": {"r²SCAN+rVV10": 2.4, "HSE06-D3(BJ)": 2.1, "rev-vdW-DF2": 3.2, "RPBE": null, "ωB97M-V on a cluster": 0.8}, "spread_in_decades": 2.4}, {"celsius": 400, "log10_per_second": {"r²SCAN+rVV10": 4.0, "HSE06-D3(BJ)": 3.7, "rev-vdW-DF2": 4.7, "RPBE": null, "ωB97M-V on a cluster": 2.6}, "spread_in_decades": 2.1}]}, {"of": "Backwards from the path's end over the saddle. The molecule can desorb instead, so this doesn't rank gases by how readily they react.", "rates": [{"celsius": 100, "log10_per_second": {"r²SCAN+rVV10": -3.8, "HSE06-D3(BJ)": -4.4, "rev-vdW-DF2": -3.7, "RPBE": null, "ωB97M-V on a cluster": -6.4}, "spread_in_decades": 2.7}, {"celsius": 200, "log10_per_second": {"r²SCAN+rVV10": -0.3, "HSE06-D3(BJ)": -0.8, "rev-vdW-DF2": -0.2, "RPBE": null, "ωB97M-V on a cluster": -2.4}, "spread_in_decades": 2.2}, {"celsius": 300, "log10_per_second": {"r²SCAN+rVV10": 2.0, "HSE06-D3(BJ)": 1.6, "rev-vdW-DF2": 2.0, "RPBE": null, "ωB97M-V on a cluster": 0.3}, "spread_in_decades": 1.7}, {"celsius": 400, "log10_per_second": {"r²SCAN+rVV10": 3.6, "HSE06-D3(BJ)": 3.2, "rev-vdW-DF2": 3.6, "RPBE": null, "ωB97M-V on a cluster": 2.1}, "spread_in_decades": 1.5}]}]}, "notes": ["HSE06-D3(BJ)'s exact exchange is on VASP's coarser grid (PRECFOCK = Fast). "], "states": {"about": "All of these are r²SCAN+rVV10's, unless a key names another method. An atom's number is its place in the cell, and a bonded neighbour is any atom within about 1.3 times the sum of the covalent radii, which at a saddle can be a mere contact. Energies count from the surface before the step, with any arriving gas far away. An imaginary wavenumber is from DFT's curvature along a direction that the optimiser's model gave, so its size is roughly a lower limit. Stiff vibrations are the harmonic ones above 1300 cm⁻¹, of the atoms around the reacting bonds alone. A slab's gap and edges are those of the whole thin slab at its k-points, surface states and underside included, so they aren't the material's own. Where a molecule has no bound empty level, its LUMO is a state of its box. The dipole is the whole cell's, and is positive where its positive end is on top. Bader's charges are from VASP's smooth valence density, in basins that critic2 found, and in tests lay up to 0.23 e from those of our DFT code (about 6% of Si's, and 10% of H's). ", "in_order": [{"state": "the surface before the step", "is": "a minimum", "lengths_Å": {"N143–H147": 1.01}, "stiff_vibrations_per_cm": [1524, 1529, 3501, 3502, 3602, 3603], "bonded_neighbours_Å": {"N134": "H140 1.01, H137 1.01, Si86 1.73", "N143": "H149 1.01, H147 1.01, Si89 1.73", "H147": "N143 1.01"}, "bader_charges_e": {"N134": -1.67, "N143": -1.67, "H147": 0.43}, "gap_eV": {"r²SCAN+rVV10": 3.7, "HSE06-D3(BJ)": 4.14}, "band_edges_from_the_vacuum_eV": {"r²SCAN+rVV10": {"highest_filled": -4.24, "lowest_empty": -0.54}, "HSE06-D3(BJ)": {"highest_filled": -4.86, "lowest_empty": -0.72}}, "dipole_e_Å": 0.75}, {"state": "the arriving gas", "is": "a molecule of InC₆H₁₅", "lengths_Å": {"In160–C162": 2.19}, "stiff_vibrations_per_cm": [1442, 3011, 3050], "bonded_neighbours_Å": {"In160": "C176 2.19, C169 2.19, C162 2.19", "C162": "H166 1.10, H167 1.10, C161 1.53, In160 2.19"}, "bader_charges_e": {"In160": 1.14, "C162": -0.29}, "homo_lumo_gap_eV": {"r²SCAN+rVV10": 4.09, "HSE06-D3(BJ)": 4.74}}, {"state": "the adsorbed complex", "is": "a minimum off the path, the lowest that was found with the gas whole, which may lie at another site", "energy_eV": -1.26, "lengths_Å": {"In160–C162": 2.21, "In160–N134": 2.39, "In160–H137": 2.74}, "bonded_neighbours_Å": {"N134": "H137 1.02, H140 1.03, Si86 1.77, In160 2.39", "H137": "N134 1.02", "In160": "C176 2.21, C162 2.21, C169 2.21, N134 2.39", "C162": "H166 1.10, H167 1.10, C161 1.53, In160 2.21"}, "bader_charges_e": {"N134": -1.64, "H137": 0.43, "In160": 1.22, "C162": -0.29, "sum over the atoms from the gas": -0.12}, "gap_eV": {"r²SCAN+rVV10": 4.03, "HSE06-D3(BJ)": 4.61}, "dipole_e_Å": 0.11}, {"state": "the path's start", "is": "a minimum", "energy_eV": -1.19, "lengths_Å": {"H147–C162": 2.84, "In160–N143": 2.39, "N143–H147": 1.02, "In160–C162": 2.21, "In160–N134": 4.5}}, {"state": "the saddle", "is": "a saddle", "energy_eV": 0.07, "lengths_Å": {"H147–C162": 1.44, "In160–N143": 2.24, "N143–H147": 1.33, "In160–C162": 2.48, "In160–N134": 4.3}, "angles_deg": {"N143–H147–C162": 168, "In160–C162–H147": 55, "H147–N143–In160": 64, "C162–In160–N143": 71}, "imaginary_wavenumber_per_cm": 1476, "bonded_neighbours_Å": {"N134": "H137 1.01, H140 1.01, Si86 1.72", "N143": "H149 1.02, H147 1.33, Si89 1.73, In160 2.24", "H147": "N143 1.33, In160 2.04", "In160": "H147 2.04, C169 2.18, C176 2.18, C162 2.48, N143 2.24", "C162": "H166 1.10, H167 1.10, C161 1.53, In160 2.48"}, "bader_charges_e": {"N134": -1.68, "N143": -1.74, "H147": 0.36, "In160": 1.29, "C162": -0.35}, "gap_eV": {"r²SCAN+rVV10": 3.66, "HSE06-D3(BJ)": 4.21}, "dipole_e_Å": 0.56}, {"state": "the path's end", "is": "a minimum", "energy_eV": -1.28, "lengths_Å": {"H147–C162": 1.1, "In160–N143": 2.06, "N143–H147": 3.13, "In160–C162": 3.28, "In160–N134": 4.21}, "bonded_neighbours_Å": {"N134": "H137 1.01, H140 1.01, Si86 1.73", "N143": "H149 1.02, Si89 1.71, In160 2.06", "H147": "C162 1.10", "In160": "N143 2.06, C169 2.18, C176 2.18", "C162": "H166 1.09, H167 1.10, H147 1.10, C161 1.52"}, "bader_charges_e": {"N134": -1.67, "N143": -1.77, "H147": -0.02, "In160": 1.27, "C162": 0.03}, "gap_eV": {"r²SCAN+rVV10": 3.23, "HSE06-D3(BJ)": 3.94}, "dipole_e_Å": 0.76}, {"state": "the surface after the step", "is": "a minimum", "lengths_Å": {"In160–N143": 2.05, "In160–N134": 4.23}, "stiff_vibrations_per_cm": [1521, 3421, 3501, 3601], "bonded_neighbours_Å": {"N134": "H137 1.01, H140 1.01, Si86 1.73", "N143": "H149 1.02, Si89 1.71, In160 2.05", "In160": "N143 2.05, C169 2.18, C176 2.18"}, "bader_charges_e": {"N134": -1.66, "N143": -1.77, "In160": 1.26}, "gap_eV": {"r²SCAN+rVV10": 3.05, "HSE06-D3(BJ)": 3.86}, "band_edges_from_the_vacuum_eV": {"r²SCAN+rVV10": {"highest_filled": -4.23, "lowest_empty": -1.18}, "HSE06-D3(BJ)": {"highest_filled": -4.82, "lowest_empty": -0.97}}, "dipole_e_Å": 0.76}, {"state": "the leaving gas", "is": "a molecule of C₂H₆", "lengths_Å": {"H147–C162": 1.09}, "stiff_vibrations_per_cm": [1403, 1494, 1497, 3024, 3089, 3094], "bonded_neighbours_Å": {"H147": "C162 1.09", "C162": "H147 1.09, H166 1.09, H167 1.09, C161 1.52"}, "bader_charges_e": {"H147": -0.01, "C162": 0.11}, "homo_lumo_gap_eV": {"r²SCAN+rVV10": 8.34, "HSE06-D3(BJ)": 8.75}}]}, "structures": {"about": "Positions in Å of the reacting groups and the atoms that hold them, with the vacuum along +z. The slab is periodic in its plane, so two bonded atoms may be printed a cell apart. The minima and saddles are r²SCAN+rVV10's.", "the path's start": "Si86 1.53 9.80 13.02; Si89 3.87 11.61 13.00; N134 2.11 8.99 14.41; H137 2.18 9.53 15.26; H140 1.82 8.04 14.58; N143 4.45 12.43 14.45; H147 4.08 13.38 14.45; H149 5.46 12.58 14.33; In160 4.20 12.17 16.80; C161 3.80 15.25 17.00; C162 2.94 13.98 16.98; H163 3.22 16.17 17.15; H164 4.36 15.38 16.06; H165 4.55 15.21 17.80; H166 2.22 14.02 16.15; H167 2.33 13.92 17.89; C168 4.25 8.97 17.07; C169 3.42 10.21 17.41; H170 5.28 9.07 17.42; H171 3.84 8.06 17.53; H172 4.30 8.78 15.99; H173 3.35 10.31 18.50; H174 2.37 10.09 17.09; C175 7.29 11.49 17.26; C176 6.31 12.67 17.21; H177 7.04 10.81 18.08; H178 7.27 10.90 16.34; H179 8.33 11.81 17.42; H180 6.61 13.38 16.43; H181 6.35 13.23 18.15", "the saddle": "Si86 1.53 9.80 13.01; Si89 3.90 11.61 13.04; N134 2.09 8.96 14.40; H137 2.08 9.49 15.26; H140 1.78 8.01 14.55; N143 4.44 12.41 14.48; H147 3.76 13.11 15.39; H149 5.35 12.84 14.29; In160 4.60 11.69 16.59; C161 4.09 15.03 16.68; C162 3.24 13.77 16.55; H163 3.55 15.87 17.12; H164 4.45 15.36 15.70; H165 4.98 14.86 17.30; H166 2.28 13.97 16.05; H167 2.93 13.41 17.55; C168 4.03 8.66 17.17; C169 3.42 10.04 17.40; H170 5.03 8.59 17.60; H171 3.42 7.87 17.64; H172 4.12 8.41 16.11; H173 3.37 10.26 18.47; H174 2.39 10.10 17.03; C175 7.60 11.29 17.39; C176 6.54 12.39 17.29; H177 7.32 10.52 18.11; H178 7.76 10.79 16.43; H179 8.58 11.68 17.71; H180 6.85 13.18 16.60; H181 6.40 12.87 18.27", "the path's end": "Si86 1.54 9.81 13.02; Si89 3.90 11.62 13.04; N134 2.10 8.96 14.42; H137 2.00 9.48 15.28; H140 1.79 8.00 14.53; N143 4.41 12.48 14.43; H147 3.04 14.59 16.29; H149 5.37 12.80 14.31; In160 4.10 12.08 16.43; C161 4.36 16.08 17.15; C162 3.18 15.12 17.24; H163 4.48 16.66 18.07; H164 4.23 16.78 16.32; H165 5.29 15.54 16.97; H166 2.24 15.64 17.45; H167 3.32 14.39 18.05; C168 2.46 10.03 18.09; C169 2.24 11.28 17.24; H170 3.16 10.22 18.91; H171 1.52 9.68 18.55; H172 2.86 9.20 17.51; H173 1.80 12.09 17.84; H174 1.54 11.09 16.43; C175 6.94 11.36 17.49; C176 5.97 12.54 17.46; H177 6.54 10.52 18.07; H178 7.14 10.98 16.48; H179 7.91 11.63 17.93; H180 6.41 13.37 16.89; H181 5.78 12.91 18.47"}, "run_times": ["search for the step's paths with the learned potential PET-MAD and D3(BJ) (181 atoms): 9,102 s on 16 vCPUs (AMD EPYC).", "first guesses at the step's saddles with the learned potential PET-MAD and D3(BJ) (181 atoms): 785 s on 16 vCPUs (AMD EPYC).", "searches for saddles and their ends with a learned potential, and not DFT, 3 runs (181 atoms): 32 to 274 s each on one shared H100.", "relaxations with a learned potential, and not DFT, 2 runs (173 to 181 atoms): 49 to 50 s each on one shared H100.", "checks of the proposed structures with the learned potential PET-MAD and D3(BJ), 2 runs (181 atoms): 63 to 609 s each on 8 vCPUs (AMD EPYC, Intel Xeon).", "search for the lowest product with the learned potential PET-MAD and D3(BJ) (181 atoms): 616 s on 16 vCPUs (Intel Xeon).", "single points of a molecule or a capped cluster in HSE06-D3(BJ), ωB97M-V, r²SCAN+rVV10, in a triple-zeta basis, in PySCF, 3 runs (8 to 22 atoms): 26 to 168 s each on 8 vCPUs (AMD EPYC).", "single points of a molecule or a capped cluster in HSE06-D3(BJ), ωB97M-V, r²SCAN+rVV10, in a triple-zeta basis, in PySCF, 4 runs (28 to 36 atoms): 224 to 374 s each on 16 vCPUs (AMD EPYC)."]}